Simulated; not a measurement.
{"formula": "MgPdF6", "space_group": "R-3", "property": "phonon spectrum", "method": {"name": "harmonic phonons by finite displacements in r²SCAN", "program": "The DFT code for the forces and phonopy 4.13 for the interpolation, with our own scripts for the force constants and sums", "known_error": "In our tests of r²SCAN on insulators without moments, the highest optical frequency at Γ, without any longitudinal shift, was typically 1.3% from the measured one (91 crystals) and the entropy at 298 K 1.2% (62), with nine in ten within about 6 and 4%, but one soft polar mode was 30% too low."}, "notes": ["The force constants are from frozen waves at 8 distinct wavevectors, on a superlattice that is at least 14 Å across.", "The LO–TO splitting is from Born charges and ε∞ found by perturbation theory with r²SCAN.", "The optical frequencies at Γ are without the shift of the longitudinal modes.", "The sums over the modes are given whether or not the crystal survives to each temperature, and leave out anharmonicity and thermal expansion.", "An instability between the calculated wavevectors could be missed, as could a weak one to a uniform strain.", "The Debye temperature is that of a Debye spectrum with the same mean frequency, and can lie far from the usual one, which rests on the sound waves.", "The dispersion's lines are in the reciprocal axes of the conventional cell, and run from Γ up to the wave that doubles the primitive cell. A point with * is interpolated, which is least sure for the lowest branches, and can make a real mode imaginary. At ζ = 0 the longitudinal modes have their shift for that direction.", "Wavevectors q are in the reciprocal axes of the conventional cell.", "The remaining notes are on the crystal's structure and ground state.", "In our tests on compounds of Rh, Ir, Pd, Pt or Au with oxygen or a halogen, the gap in r²SCAN was typically 30 to 50% narrower than HSE06's, which may itself be too wide."], "structure": {"cell": {"a": 4.953, "c": 13.546}, "sites": [["Mg", "3a", 0, 0, 0], ["Pd", "3b", 0, 0, 0.5], ["F", "18f", 0.009, 0.3634, 0.2488]], "relaxed_in": "r²SCAN", "starting_structure": "a measured one from the Crystallography Open Database"}, "values": {"has_imaginary_modes": false, "highest_frequency_cm-1": 676, "optical_frequencies_at_gamma_cm-1": [146, 146, 215, 215, 220, 242, 259, 272, 272, 277, 277, 277, 385, 388, 388, 567, 567, 592, 592, 594, 607], "highest_longitudinal_frequency_at_gamma_cm-1": 676, "frequencies_at_zone_boundary_cm-1": {"q = (0, 1/2, 1)": [80, 82, 119, 129, 138, 182, 216, 227, 232, 236, 251, 266, 272, 286, 289, 386, 394, 405, 568, 591, 596, 601, 602, 617], "q = (0, 0, 3/2)": [109, 109, 116, 116, 146, 170, 214, 214, 226, 243, 243, 269, 320, 323, 323, 352, 352, 396, 581, 581, 586, 586, 620, 670], "q = (1/2, 0, 1/2)": [109, 115, 116, 123, 135, 140, 202, 221, 226, 248, 255, 283, 294, 320, 345, 347, 354, 397, 581, 583, 586, 587, 620, 657]}, "dispersion_cm-1": {"(ζ, 0, 0)": {"ζ = 0": [0, 0, 0, 146, 146, 215, 219, 220, 242, 259, 272, 277, 277, 277, 286, 385, 388, 420, 567, 567, 592, 594, 607, 671], "ζ = 3/8*": [80, 82, 115, 130, 135, 164, 215, 222, 231, 243, 261, 273, 287, 302, 329, 361, 374, 399, 575, 580, 588, 594, 614, 654], "ζ = 3/4": [70, 106, 123, 126, 135, 171, 211, 220, 231, 240, 253, 270, 287, 318, 322, 356, 378, 394, 573, 584, 587, 601, 613, 653], "ζ = 9/8*": [75, 85, 123, 128, 134, 182, 212, 220, 236, 239, 252, 274, 298, 301, 324, 359, 378, 398, 575, 582, 586, 592, 615, 663], "ζ = 3/2": [80, 82, 119, 129, 138, 182, 216, 227, 232, 236, 251, 266, 272, 286, 289, 386, 394, 405, 568, 591, 596, 601, 602, 617]}, "(ζ, ζ, 0)": {"ζ = 0": [0, 0, 0, 146, 146, 215, 219, 220, 242, 259, 272, 277, 277, 277, 286, 385, 388, 420, 567, 567, 592, 594, 607, 671], "ζ = 1/6*": [51, 82, 87, 132, 140, 181, 219, 224, 231, 248, 264, 265, 281, 300, 328, 363, 380, 401, 572, 576, 588, 596, 613, 658], "ζ = 1/4": [71, 112, 119, 128, 135, 152, 211, 221, 226, 252, 262, 265, 284, 304, 338, 352, 378, 397, 575, 582, 584, 601, 614, 649], "ζ = 1/3*": [89, 108, 116, 130, 136, 152, 208, 218, 228, 255, 260, 263, 282, 296, 318, 365, 387, 398, 578, 580, 587, 605, 612, 637], "ζ = 1/2": [80, 82, 119, 129, 138, 182, 216, 227, 232, 236, 251, 266, 272, 286, 289, 386, 394, 405, 568, 591, 596, 601, 602, 617]}, "(0, 0, ζ)": {"ζ = 0": [0, 0, 0, 146, 146, 215, 215, 220, 259, 261, 272, 272, 277, 277, 284, 388, 388, 423, 567, 567, 592, 592, 607, 676], "ζ = 3/8*": [31, 31, 48, 143, 143, 211, 216, 216, 254, 262, 262, 270, 286, 288, 288, 385, 385, 420, 568, 568, 592, 592, 609, 675], "ζ = 3/4*": [62, 62, 91, 137, 137, 196, 217, 217, 244, 252, 252, 273, 300, 302, 302, 375, 375, 410, 573, 573, 590, 590, 614, 672], "ζ = 9/8*": [90, 90, 126, 127, 127, 181, 216, 216, 232, 245, 245, 270, 315, 315, 315, 361, 361, 400, 580, 580, 586, 586, 619, 670], "ζ = 3/2": [109, 109, 116, 116, 146, 170, 214, 214, 226, 243, 243, 269, 320, 323, 323, 352, 352, 396, 581, 581, 586, 586, 620, 670]}}, "density_of_states": {"bin_width_cm-1": 40, "percent_of_modes": [0, 3, 8, 11, 3, 13, 13, 10, 3, 10, 1, 0, 0, 0, 15, 7, 3]}, "mean_frequency_cm-1": 325, "mean_frequency_by_element_cm-1": {"Mg": 321, "Pd": 283, "F": 333}, "debye_temperature_of_the_mean_frequency_K": 624, "widest_gap_cm-1": 144, "branch_groups": [{"branches": 18, "range_cm-1": [0, 423], "kinetic_energy_percent": {"F": 72, "Mg": 16, "Pd": 12}}, {"branches": 6, "range_cm-1": [567, 676], "kinetic_energy_percent": {"F": 85, "Pd": 13}}], "zero_point_energy_meV_per_atom": 60.4, "vibrational_free_energy_meV_per_atom": {"50 K": 60, "100 K": 59, "200 K": 49, "298 K": 31, "600 K": -61, "1000 K": -239}, "vibrational_entropy_J_per_K_mol_atoms": {"50 K": 1.3, "100 K": 5.2, "200 K": 13.8, "298 K": 21.0, "600 K": 36.4, "1000 K": 48.6}, "isochoric_heat_capacity_J_per_K_mol_atoms": {"50 K": 3.0, "100 K": 8.7, "200 K": 16.2, "298 K": 19.9, "600 K": 23.4, "1000 K": 24.4}, "isochoric_specific_heat_at_298_K_J_per_g_K": 0.649, "mean_on_site_force_constant_N_per_m": {"Mg": 165, "Pd": 794, "F": 161}, "rms_displacement_along_one_axis_at_298_K_Å": {"Mg": 0.09, "Pd": 0.077, "F": 0.109}, "rms_displacement_along_one_axis_at_0_K_Å": {"Mg": 0.052, "Pd": 0.033, "F": 0.062}, "rms_displacement_by_axis_at_298_K_Å": {"Mg": {"c": 0.086, "perpendicular to c": 0.092}, "Pd": {"c": 0.073, "perpendicular to c": 0.078}, "F": {"c": 0.112, "perpendicular to c": 0.107}}}, "ground_state": {"method": "r²SCAN", "program": "dft", "energy_above_hull_meV_per_atom": 0, "magnetic_order": "none"}, "notes_on_the_results": {"notes": ["The zone's boundary is listed only where a wave doubles the cell. The softest mode there has 49% of its kinetic energy on Pd and 41% on F, and moves the atoms mostly perpendicular to c."]}, "run_times": {"this_property": ["r²SCAN single point, 11 runs (8 atoms, 288 k-points): 15 to 29 s each on 4 vCPUs (AMD EPYC), summing to 3.8 min.", "r²SCAN single point, 80 runs: from 8 s (16 atoms, 144 k-points) to 32 s (32 atoms, 72 k-points) on 16 vCPUs, summing to 25 min.", "r²SCAN DFPT permittivity and Born charges with their ground state (8 atoms, 196 k-points, further k-points of its own for the field's response): 8 s on 16 vCPUs (AMD EPYC).", "phonopy, phonon spectrum and thermal properties from given force constants (8 atoms): 4 s on 4 vCPUs (AMD EPYC).", "phonopy, phonon density of states from given force constants (8 atoms): 3 s on 4 vCPUs (AMD EPYC).", "phonopy, phonon dispersion from given force constants (8 atoms): 2 s on 4 vCPUs (AMD EPYC).", "Together these used 7.1 vCPU-hours."]}}